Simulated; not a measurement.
{"formula": "RbK3F4", "space_group": "Cmmm", "property": "refractive index and optical absorption", "method": {"name": "r²SCAN by independent particles, moved to HSE06's gap, without excitons, local fields, phonons or spin–orbit coupling", "program": "dft", "known_error": "In our tests on 54 crystals with direct gaps over 1.2 eV, it missed the refractive index measured below the gap by 3% on average, while Abbe numbers were about a quarter too high, and absorption near the edge was often only half the measured."}, "notes": ["The onsets rest on HSE06's gap, which is too narrow in such halides, and leave out excitons, which lower a real edge and so take back part of that error. In our tests on five, that gap lay from 1.5 eV under the measured edge of absorption to 0.3 above it.", "The remaining notes are on the crystal's structure and ground state.", "The gap of a halide in r²SCAN is typically 25 to 35% too narrow, by our tests."], "values": {"refractive_index_at_long_wavelengths": 1.4, "electronic_permittivity": 1.97, "refractive_index_at_589_nm": 1.41, "birefringence_at_long_wavelengths": 0.0, "birefringence_at_589_nm": 0.0, "abbe_number": 98, "onset_of_direct_absorption_at_1_per_μm_eV": 8.08, "onset_above_band_gap_eV": 0.05, "onset_of_direct_absorption_at_10_per_μm_eV": 8.88, "direct_absorption_at_589_nm_per_μm": 0, "efficiency_of_an_ideal_solar_cell_0.5_μm_thick_by_direct_absorption_percent": 0.0}, "structure": {"cell": {"a": 7.645, "b": 10.805, "c": 3.817}, "sites": [["Rb", "2a", 0, 0, 0], ["K", "2b", 0.5, 0, 0], ["K", "4f", 0.25, 0.25, 0.5], ["F", "4h", 0.2601, 0, 0.5], ["F", "4i", 0, 0.2548, 0]], "relaxed_in": "r²SCAN", "starting_structure": "a calculated one from the Alexandria database"}, "ground_state": {"method": "r²SCAN", "program": "dft", "energy_above_hull_meV_per_atom": 7, "magnetic_order": "none"}, "notes_on_the_results": {"notes": ["Every transition is moved up by 1.34 eV, which makes the least direct gap 8.04 eV, as in HSE06. That is also its band gap, to within 0.02 eV.", "The transition across r²SCAN's least direct gap, at Γ, is allowed: its Kane energy 2|p|²/m is 1.77 eV, as a mean over polarisations (2.6 along a, 0.00 along b and 2.7 along c). That is summed over the 2 transitions within about 0.03 eV of the lowest. Another strong transition lies only 0.08 eV higher, and isn't counted.", "The polarisations' onsets lie close together: their spread, from where one reaches 1 per μm to where all do, is 0.02 eV.", "Up to 15 eV, the mean ε₂, smoothed by 0.1 eV, has peaks of 1.5 at 12.2 eV and 1.5 at 13.9 eV."]}, "run_times": {"this_property": ["HSE06 single point with band energies (8 atoms, 45 k-points, bands at 5 k-points): 8 s on 16 vCPUs (Intel Xeon).", "r²SCAN single point with independent-particle optics (8 atoms, 120 k-points, 60-point k-mesh for the optics, 68 bands, k·p interpolation between the k-points): 39 s on 4 vCPUs (Intel Xeon).", "r²SCAN single point with independent-particle optics (8 atoms, 120 k-points, 1 k-point for the optics, 23 empty bands): 12 s on 4 vCPUs (Intel Xeon).", "Together these used 5.5 vCPU-minutes."]}}